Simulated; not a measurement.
{"formula": "Pd8As2Se", "space_group": "C2/m", "property": "relaxed structure and formation energy", "method": {"name": "r²SCAN", "program": "dft", "known_error": "On compounds other than oxides and halides in our tests, it missed measured formation enthalpies by 0.06 eV per atom and volumes by 1.6% on average. Its competing phases and elements may have used any of our builds. Put on one zero, their energies agreed within 0.13 meV per atom in nine of ten, but about one magnetic run in fifty ended in another state."}, "notes": ["A learned potential took the relaxation's first steps, and DFT finished it. No distortion of lower symmetry was looked for, except any that an order of spins or orbitals brings, so the crystal may be unstable against one.", "The hull is built from a list of measured and predicted phases of these elements, in the same method. Most of those were relaxed by a learned potential and then loosely by DFT, which in a few left the potential's cell as it was.", "In our tests the cohesive energies of 22 transition metals missed by 0.4 eV per atom on average, and a compound carries its elements' errors in proportion.", "The states at the Fermi level are averaged over about 0.1 eV.", "A label such as Pd1 counts that element's sites, in the structure's order.", "Our list of phases has no other structure of this formula, so none was compared."], "structure": {"cell": {"a": 14.815, "b": 4.028, "c": 6.154, "beta": 109.95}, "sites": [["Pd", "4i", 0.0914, 0, 0.4609], ["Pd", "4i", 0.173, 0, 0.9626], ["Pd", "4i", 0.3006, 0, 0.6896], ["Pd", "4i", 0.4681, 0, 0.233], ["As", "4i", 0.318, 0, 0.312], ["Se", "2a", 0, 0, 0]], "relaxed_in": "r²SCAN", "before_relaxation": {"source": "a calculated one from the Alexandria database", "space_group": "C2/m", "cell": {"a": 14.767, "b": 4.106, "c": 6.221, "beta": 110.55}, "sites": [["Pd", "4i", 0.0919, 0, 0.4614], ["Pd", "4i", 0.1727, 0, 0.9609], ["Pd", "4i", 0.3035, 0, 0.695], ["Pd", "4i", 0.4691, 0, 0.2277], ["As", "4i", 0.3187, 0, 0.3149], ["Se", "2a", 0, 0, 0]]}}, "values": {"formation_energy_eV_per_atom": -0.301, "energy_above_hull_meV_per_atom": 46, "cohesive_energy_eV_per_atom": 4.03, "band_gap_eV": 0.0, "states_at_fermi_level_per_eV_per_atom": 0.53, "unenhanced_sommerfeld_coefficient_mJ_per_K2_per_mol_of_atoms": 1.25, "density_g_per_cm3": 10.39, "volume_Å3_per_atom": 15.69, "magnetic_order": "none", "dimensions_of_bonding": 3, "is_polar": false, "nearest_neighbours_Å": {"Pd–As": 2.42, "Pd–Se": 2.61}, "neighbours": {"Pd1": "2 As at 2.56 Å, 1 Se at 2.69 Å and 9 Pd at 2.76 to 3.08 Å", "Pd2": "3 As (1 at 2.47 and 2 at 2.66 Å), 1 Se at 2.65 Å and 8 Pd at 2.86 to 2.96 Å [PdAs₃Se tetrahedron, angles 98 to 120°]", "Pd3": "3 As (1 at 2.42 and 2 at 2.67 Å) and 8 Pd at 2.87 to 3.06 Å", "Pd4": "1 As at 2.43 Å, 2 Se at 2.61 Å and 7 Pd at 2.76 to 3.09 Å", "As": "9 Pd at 2.42 to 2.67 Å", "Se": "8 Pd (4 at 2.61, 2 at 2.65 and 2 at 2.69 Å) [distorted SePd₈ cube]"}, "lowest_mixture_of_other_formulas": [{"formula": "Pd3As", "space_group": "I-4", "share_of_atoms": 0.57, "formation_energy_eV_per_atom": -0.368, "structure_is_from": "the Materials Project"}, {"formula": "Pd5As", "space_group": "C2/m", "share_of_atoms": 0.236, "formation_energy_eV_per_atom": -0.273, "structure_is_from": "the Materials Project"}, {"formula": "Pd17Se15", "space_group": "Pm-3m", "share_of_atoms": 0.194, "formation_energy_eV_per_atom": -0.375, "structure_is_from": "the Materials Project"}], "energy_above_that_mixture_meV_per_atom": 46}, "notes_on_the_results": {"notes": ["Through its 1 to 3 As and 0 to 2 Se, each Pd shares edges with 2 to 6 Pd, and corners with 16 to 19 Pd (Pd–Se/As–Pd 63 to 180°).", "The formation energy is relative to fcc Pd (ferromagnetic in r²SCAN, unlike the real metal; the moments lower that metal by about 10 meV per Pd atom), black As (not its usual form) and trigonal Se.", "No lower state came from starting with parallel spins."]}, "run_times": {"relaxation_and_ground_state": ["The learned potential PET-MAD, first guess at the structure, which DFT may not use (11 atoms): 13 s on 4 vCPUs (AMD EPYC).", "r²SCAN single point, 2 runs (11 atoms): 37 s (200 k-points, light settings) and 52 s (60 k-points, spin-polarised) on 4 vCPUs (Intel Xeon).", "r²SCAN single point, 3 runs (11 atoms): from 8 s to 11 s (both of those: 200 k-points, spin-polarised, light settings) on 16 vCPUs (AMD EPYC), summing to 29 s.", "r²SCAN relaxation, 2 runs (11 atoms, 5 steps): 14 s (243 k-points) and 41 s (512 k-points) on 16 vCPUs.", "r²SCAN single point with band energies (11 atoms, 288 k-points, bands at 372 k-points): 24 s on 16 vCPUs (AMD EPYC).", "Together these used 36 vCPU-minutes."]}}